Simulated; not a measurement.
{"series": "Loss of CO from Co(CO)4Z as a neutral molecule, in the gas", "what_changes": "the ligand Z, which stays", "about": "These values are gathered from the members' own records, and the series may have further members that aren't given here. A pair of members is compared in the methods that have both. The methods disagree on it if two put it in opposite orders, each by more than any stated margin, and it's otherwise too close to tell if one is within that margin. Signs are counted likewise. A percentage is null where the mean size is within the margin. Agreement between methods doesn't show that they're right.", "quantities": [{"quantity": "the reaction's enthalpy at 298 K, in kJ/mol", "methods_and_checks": ["Single points, in Gaussian bases, on PBE0-D3(BJ) structures, with shared vibrational and spin–orbit terms. CCSD(T) is in a triple-zeta basis, with MP2's correction to quadruple zeta. A member may never have been made. The check that follows covers only the members that are marked as within it. On 25 measured binding enthalpies of neutral ligands (mostly CO on transition metals, and amines and ethers on group 13), ωB97M-V is off by a mean of 13 kJ/mol (12%), and misses the marks that were set beforehand."], "members": [{"member": "CoH(CO)4 (Z = H)", "note": "It's within the check. ωB97M-V's reaction energy is 27 kJ/mol below CCSD(T)'s 168 (both electronic), so the main value is unsure. CCSD(T) is unsure for CoH(CO)4, whose T1 diagnostic is 0.046. CCSD(T) is unsure for CoH(CO)3, whose T1 diagnostic is 0.050.", "ωB97M-V": 132.4, "PBE0-D3(BJ)": 151.4, "r²SCAN-D4": 181.3, "ωB97M(2)": 205.4, "CCSD(T)": 159.7}, {"member": "CoMe(CO)4 (Z = Me)", "note": "It's within the check. In ωB97M-V the triplet of CoMe(CO)3 is only 2 kJ/mol higher, which is too little to be sure of its spin. CCSD(T) is unsure for CoMe(CO)4, whose T1 diagnostic is 0.047. CCSD(T) is unsure for CoMe(CO)3, whose T1 diagnostic is 0.049.", "ωB97M-V": 106.3, "PBE0-D3(BJ)": 125.7, "r²SCAN-D4": 155.7, "ωB97M(2)": 174.7, "CCSD(T)": 129.1}, {"member": "CoEt(CO)4 (Z = Et)", "note": "It's within the check. CCSD(T) is unsure for CoEt(CO)4, whose T1 diagnostic is 0.047. CCSD(T) is unsure for CoEt(CO)3, whose T1 diagnostic is 0.050. ", "ωB97M-V": 84.1, "PBE0-D3(BJ)": 100.6, "r²SCAN-D4": 113.9, "ωB97M(2)": 105.9, "CCSD(T)": 89.3}, {"member": "Co(CF3)(CO)4 (Z = CF3, trifluoromethyl)", "note": "It's within the check. In ωB97M-V the triplet of Co(CF3)(CO)3 is only 5 kJ/mol higher, which is too little to be sure of its spin. CCSD(T) is unsure for Co(CF3)(CO)4, whose T1 diagnostic is 0.040. CCSD(T) is unsure for Co(CF3)(CO)3, whose T1 diagnostic is 0.042.", "ωB97M-V": 117.6, "PBE0-D3(BJ)": 134.0, "r²SCAN-D4": 161.3, "ωB97M(2)": 181.2, "CCSD(T)": 138.6}, {"member": "Co(SiH3)(CO)4 (Z = SiH3, silyl)", "note": "It's within the check. CCSD(T) is unsure for Co(SiH3)(CO)4, whose T1 diagnostic is 0.048. CCSD(T) is unsure for Co(SiH3)(CO)3, whose T1 diagnostic is 0.056.", "ωB97M-V": 136.1, "PBE0-D3(BJ)": 156.0, "r²SCAN-D4": 168.5, "ωB97M(2)": 166.7, "CCSD(T)": 144.5}, {"member": "Co(SiCl3)(CO)4 (Z = SiCl3, trichlorosilyl)", "note": "It's within the check. In ωB97M-V the triplet of Co(SiCl3)(CO)3 is only 17 kJ/mol higher, which is too little to be sure of its spin. CCSD(T) is unsure for Co(SiCl3)(CO)4, whose T1 diagnostic is 0.043. CCSD(T) is unsure for Co(SiCl3)(CO)3, whose T1 diagnostic is 0.048.", "ωB97M-V": 138.3, "PBE0-D3(BJ)": 155.6, "r²SCAN-D4": 168.6, "ωB97M(2)": 183.0, "CCSD(T)": 149.4}, {"member": "CoCl(CO)4 (Z = Cl)", "note": "It's within the check. ωB97M-V's reaction energy is 52 kJ/mol below CCSD(T)'s 62 (both electronic), so the main value is unsure. In ωB97M-V the triplet of CoCl(CO)4 is only 16 kJ/mol higher, which is too little to be sure of its spin. The methods disagree on the spin of CoCl(CO)3: the singlet is lower in ωB97M(2). Every value is for the triplet. CCSD(T) is unsure for CoCl(CO)4, whose T1 diagnostic is 0.044. Its own record has more doubts.", "ωB97M-V": 1.1, "PBE0-D3(BJ)": 23.8, "r²SCAN-D4": 67.6, "ωB97M(2)": 161.6, "CCSD(T)": 53.0}, {"member": "CoI(CO)4 (Z = I)", "note": "It's within the check. ωB97M-V's reaction energy is 62 kJ/mol below CCSD(T)'s 86 (both electronic), so the main value is unsure. The methods disagree on the spin of CoI(CO)3: the singlet is lower in ωB97M(2). Every value is for the triplet. CCSD(T) is unsure for CoI(CO)4, whose T1 diagnostic is 0.046. Its own record has more doubts.", "ωB97M-V": 15.6, "PBE0-D3(BJ)": 45.1, "r²SCAN-D4": 91.9, "ωB97M(2)": 207.4, "CCSD(T)": 77.7}], "agreement": {"margin": 4.0, "all methods": {"on_each_member's_sign": {"agree": 7, "disagree": 0, "too_close_to_tell": 1}, "on_each_pair's_order": {"agree": 15, "disagree": 10, "too_close_to_tell": 3}}, "PBE0-D3(BJ) against ωB97M-V": {"on_each_member's_sign": {"agree": 7, "disagree": 0, "too_close_to_tell": 1}, "on_each_pair's_order": {"agree": 26, "disagree": 0, "too_close_to_tell": 2}, "mean_difference": 20.1, "mean_absolute_difference_as_percent_of_the_mean_size": 22.0, "mean_absolute_difference_in_changes_between_members_as_percent_of_their_mean_size": 7.6}, "r²SCAN-D4 against ωB97M-V": {"on_each_member's_sign": {"agree": 7, "disagree": 0, "too_close_to_tell": 1}, "on_each_pair's_order": {"agree": 25, "disagree": 1, "too_close_to_tell": 2}, "mean_difference": 47.2, "mean_absolute_difference_as_percent_of_the_mean_size": 51.6, "mean_absolute_difference_in_changes_between_members_as_percent_of_their_mean_size": 32.7}, "ωB97M(2) against ωB97M-V": {"on_each_member's_sign": {"agree": 7, "disagree": 0, "too_close_to_tell": 1}, "on_each_pair's_order": {"agree": 15, "disagree": 9, "too_close_to_tell": 4}, "mean_difference": 81.8, "mean_absolute_difference_as_percent_of_the_mean_size": 89.5, "mean_absolute_difference_in_changes_between_members_as_percent_of_their_mean_size": 112.2}, "CCSD(T) against ωB97M-V": {"on_each_member's_sign": {"agree": 7, "disagree": 0, "too_close_to_tell": 1}, "on_each_pair's_order": {"agree": 25, "disagree": 1, "too_close_to_tell": 2}, "mean_difference": 26.2, "mean_absolute_difference_as_percent_of_the_mean_size": 28.7, "mean_absolute_difference_in_changes_between_members_as_percent_of_their_mean_size": 38.8}}}, {"quantity": "the length of the bond that breaks, in Å", "methods_and_checks": ["Relaxed in PBE0-D3(BJ), in the DFT code. On 33 measured gas-phase bond lengths, PBE0-D3(BJ) is off by a mean of 0.009 Å (0.5%), and passes the marks that were set beforehand."], "members": [{"member": "CoH(CO)4 (Z = H)", "PBE0-D3(BJ)": 1.782}, {"member": "CoMe(CO)4 (Z = Me)", "PBE0-D3(BJ)": 1.779}, {"member": "CoEt(CO)4 (Z = Et)", "PBE0-D3(BJ)": 1.779}, {"member": "Co(CF3)(CO)4 (Z = CF3, trifluoromethyl)", "PBE0-D3(BJ)": 1.796}, {"member": "Co(SiH3)(CO)4 (Z = SiH3, silyl)", "PBE0-D3(BJ)": 1.773}, {"member": "Co(SiCl3)(CO)4 (Z = SiCl3, trichlorosilyl)", "PBE0-D3(BJ)": 1.78}, {"member": "CoCl(CO)4 (Z = Cl)", "PBE0-D3(BJ)": 1.817}, {"member": "CoI(CO)4 (Z = I)", "PBE0-D3(BJ)": 1.805}]}]}